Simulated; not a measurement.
{"formula": "GaAl3N4", "space_group": "Cm", "property": "quasiparticle band gap", "method": {"name": "G₀W₀ from r²SCAN, without phonons or spin–orbit coupling, but for the values that name the coupling", "program": "dft", "known_error": "In our tests on 44 semiconductors without heavy atoms, none an oxide, G₀W₀ from r²SCAN missed the measured band gap by 0.15 eV on average, and was more often too wide."}, "notes": ["For the gap with spin–orbit coupling, each band edge is moved as the coupling moves it in r²SCAN.", "Excitons absorb light below this gap: by some tens of meV in a covalent semiconductor, by up to several tenths of an eV in an oxide, and by 1 to 4 eV where molecular ions or separate groups, such as NO₂⁻ or VO₄³⁻, hold them.", "The DFT code gives the quasiparticle levels, and our own scripts extrapolate them in plane waves and k-points and interpolate them onto a denser mesh of k-points."], "values": {"band_gap_eV": 5.5, "gap_type": "direct", "valence_top_at": "Γ", "conduction_bottom_at": "Γ", "least_direct_gap_eV": 5.5, "numerical_error_eV": 0.06, "quasiparticle_weight_at_valence_top": 0.8, "quasiparticle_weight_at_conduction_bottom": 0.83, "gap_between_the_same_states_in_r²SCAN_eV": 4.1, "gap_between_the_same_states_with_bare_exchange_eV": 12.1, "band_gap_with_spin_orbit_eV": 5.5, "least_direct_gap_with_spin_orbit_eV": 5.5}, "measured": ["Measured on Al3GaN4 (alloy, P63mc): band gap 5.2 eV (film, doped, 295 K, photoluminescence).", "Measured on Al0.75Ga0.25N (alloy, wurtzite, P63mc): band gap 5.25 eV (film, 300 K, deep-UV photoluminescence)."], "structure": {"cell": {"a": 11.437, "b": 3.125, "c": 5.41, "beta": 118.23}, "sites": [["Ga", "2a", 0, 0, 0], ["Al", "2a", 0.2479, 0, 0.5825], ["Al", "2a", 0.4992, 0, 0.4999], ["Al", "2a", 0.7503, 0, 0.0836], ["N", "2a", 0.1937, 0, 0.1936], ["N", "2a", 0.4357, 0, 0.7633], ["N", "2a", 0.6886, 0, 0.6899], ["N", "2a", 0.9389, 0, 0.2791]], "relaxed_in": "r²SCAN", "starting_structure": "an ordered model of a disordered alloy, made by putting other elements into a structure from the Materials Project or the Crystallography Open Database and relaxing it with the learned potential PET-OMat"}, "ground_state": {"method": "r²SCAN", "program": "dft", "energy_above_hull_meV_per_atom": 5, "band_gap_eV": 4.1, "magnetic_order": "none"}, "notes_on_the_results": {"notes": ["On 80 k-points, with the screening and the empty bands cut off at 100 eV, G₀W₀'s gap is an unconverged 5.30 eV. Extrapolating the mesh, from 48 and 80 points, changes that by −0.01 eV. Extrapolating the basis, by runs with harder PAW files and cutoffs of up to 260 eV on a coarser mesh, and by a remainder that is fitted to higher cutoffs in small cells, changes it by +0.20 eV. The numerical error is about ±0.06 eV, mostly from the basis.", "Spin–orbit coupling changes r²SCAN's gap by under 0.02 eV."]}, "run_times": {"this_property": ["G₀W₀@r²SCAN quasiparticle energies with their ground state, 6 runs (8 atoms): from 8 s (12 k-points, 214 bands, 100 eV screening cutoff) to 2.5 min (12 k-points, 848 bands, 260 eV screening cutoff) on 4 vCPUs (Intel Xeon), summing to 4.9 min.", "r²SCAN single point with band energies, 2 runs (8 atoms, 120 k-points): 7 s (bands at 1 k-point) and 9 s (bands at 37 k-points) on 4 vCPUs.", "r²SCAN+SOC single point with band energies (8 atoms, 120 k-points, with a search for the band edges over many further k-points): 8 s on 16 vCPUs (AMD EPYC).", "Together these used 23 vCPU-minutes."]}}